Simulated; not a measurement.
{"formula": "Hf4InC2Bi", "space_group": "P-6m2", "property": "Bader charges", "method": {"name": "r²SCAN, with Bader's analysis of the density", "program": "our DFT code", "known_error": "In our tests on over 100 crystals, our DFT code's and VASP's mean charges of an element differed by 0.01 e in the median, and by about 0.3 e at most, in perchlorates, where our DFT code's match a calculation with all the electrons."}, "notes": ["A Bader charge is not an oxidation state: in a salt it's usually smaller, and in an alloy it also counts how the atoms share the space.", "Our own script averages the atoms' charges, and gives any maximum of the density on a bond between two like atoms of a non-metal or metalloid to those atoms.", "Electrons between the atoms, as in an electride, count as an atom's unless the density has a maximum there.", "The values leave out spin–orbit coupling."], "structure": {"cell": {"a": 3.371, "c": 14.504}, "sites": [["Hf", "2g", 0, 0, 0.3344], ["Hf", "2h", "1/3", "2/3", 0.1693], ["In", "1a", 0, 0, 0], ["C", "2i", "2/3", "1/3", 0.2523], ["Bi", "1d", "1/3", "2/3", 0.5]], "relaxed_in": "r²SCAN", "starting_structure": "a calculated one from the Open Quantum Materials Database"}, "values": {"mean_charges_e": {"Hf": 1.63, "In": -0.94, "C": -2.31, "Bi": -0.94}, "mean_basin_volumes_Å3": {"Hf": 14.1, "In": 28.3, "C": 14.6, "Bi": 28.7}}, "ground_state": {"method": "r²SCAN", "program": "our DFT code", "energy_above_hull_meV_per_atom": 34, "magnetic_order": "none"}, "run_times": {"this_property": ["Our DFT code, r²SCAN single point with Bader charges (8 atoms, 900 k-points): 41 s on 4 vCPUs (AMD EPYC)."]}}